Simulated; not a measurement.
{"formula": "Y8Sn5Bi", "space_group": "I-4", "property": "Bader charges", "method": {"name": "r²SCAN, with Bader's analysis of the density", "program": "our DFT code", "known_error": "In our tests on over 100 crystals, our DFT code's and VASP's mean charges of an element differed by 0.01 e in the median, and by about 0.3 e at most, in perchlorates, where our DFT code's match a calculation with all the electrons."}, "notes": ["A Bader charge is not an oxidation state: in a salt it's usually smaller, and in an alloy it also counts how the atoms share the space.", "Our own script averages the atoms' charges, and gives any maximum of the density on a bond between two like atoms of a non-metal or metalloid to those atoms.", "Electrons between the atoms, as in an electride, count as an atom's unless the density has a maximum there.", "The values leave out spin–orbit coupling."], "caution": "The crystal's structure or ground state is in some doubt; see the notes after the results.", "values": {"mean_charges_e": {"Y": 1.55, "Sn": -2.11, "Bi": -1.83}, "mean_basin_volumes_Å3": {"Y": 18.3, "Sn": 42.7, "Bi": 43.4}}, "structure": {"cell": {"a": 9.317, "c": 9.304}, "sites": [["Y", "8g", 0.0713, 0.1752, 0.3047], ["Y", "8g", 0.0713, 0.3186, 0.9413], ["Sn", "2a", 0, 0, 0], ["Sn", "8g", 0.1267, 0.2501, 0.623], ["Bi", "2c", 0, 0.5, 0.25]], "relaxed_in": "r²SCAN", "starting_structure": "a calculated one from the Alexandria database"}, "ground_state": {"method": "r²SCAN", "program": "our DFT code", "energy_above_hull_meV_per_atom": 22, "magnetic_order": "ferromagnetic", "kind_of_order_is_decided_in_this_method": false}, "notes_on_the_results": {"notes": ["The remaining notes are on the crystal's structure and ground state.", "The magnetic order is undecided, since no order with opposed spins was tried. DFT often gives a metal weak moments that the real one lacks, so this one's may not be real."]}, "run_times": {"this_property": ["Our DFT code, r²SCAN single point with Bader charges (14 atoms, 6×6×6 k-mesh, spin-polarised): 73 s on 16 vCPUs (AMD EPYC)."]}}